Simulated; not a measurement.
{"formula": "KAuPTe3", "space_group": "C2/m", "property": "Mössbauer parameters", "of": {"nucleus": "197Au"}, "method": {"name": "r²SCAN+rVV10", "program": "dft", "known_error": "Those of linear gold(I) were 11 to 38% too small, and those of square-planar gold(III) up to 1.9 mm/s off, most of all where the measured one is near zero."}, "notes": ["Spin–orbit coupling is left out, which can move the gradients at and beside Au and Te. In our tests it moved some heavy elements' by next to nothing, and Bi's in Bi₂Se₃ by over half.", "The line was fitted to shifts from −1.47 to +2.45 mm/s, so one outside that range may be further off.", "The remaining notes are on the crystal's structure and ground state.", "Without spin–orbit coupling, a narrow gap in r²SCAN+rVV10 of a compound of Sb, Te, Hg or Tl can be too wide as well as too narrow."], "caution": "The crystal's structure or ground state is in some doubt; see the notes after the results.", "values": {"sites": {"Au": {"isomer_shift_mm_per_s": null, "quadrupole_splitting_mm_per_s": -5.12, "Vzz_1e21_V_per_m2": -48.3, "asymmetry": 0.05, "Vzz_axis": "towards a neighbouring Te"}}}, "structure": {"cell": {"a": 12.022, "b": 8.288, "c": 8.314, "beta": 108.73}, "sites": [["K", "4i", 0.1629, 0, 0.7444], ["Au", "4g", 0, 0.2513, 0], ["P", "4i", 0.4896, 0, 0.3627], ["Te", "4i", 0.2805, 0, 0.2019], ["Te", "8j", 0.105, 0.2568, 0.3232]], "relaxed_in": "r²SCAN+rVV10", "starting_structure": "a calculated one from the Alexandria database"}, "ground_state": {"method": "r²SCAN+rVV10", "program": "dft", "energy_above_hull_meV_per_atom": 96, "magnetic_order": "none"}, "notes_on_the_results": {"notes": ["The parameters are for atoms at rest. Velocities are for the γ ray of 77.3 keV. The splitting has the sign of eQVzz, for the ground level's tabulated quadrupole moment Q of +547 mb (Stone, IAEA, INDC(NDS)-0833, 2021).", "At Au the isomer shift comes out as +2.91 mm/s.", "By Löwdin's projections in the DFT code, Au's d orbitals hold 9.77 electrons, and dxy + dx²−y² − (dxz + dyz)/2 − dz² is +0.18, with z along the axis of Vzz. These counts move charge from anions to cations, so they compare only between sites with like neighbours, and to about 0.03 electron. A positive imbalance makes Vzz more positive, but uneven p orbitals, which aren't counted, often outweigh it.", "The isomer shift is against a source in Pt, from the density at the nucleus by a straight line that is fitted to the measured shifts of 12 sites. It misses those by nearly a fifth of their range, so the shift isn't given as a value.", "The remaining notes are on the crystal's structure and ground state.", "The crystal's relaxation moved far from the starting structure."]}, "run_times": {"this_property": ["r²SCAN+rVV10 single point with electric field gradients (12 atoms, 100 k-points): 58 s on 4 vCPUs (Intel Xeon).", "r²SCAN+rVV10 single point (12 atoms, 100 k-points): 19 s on 16 vCPUs (Intel Xeon).", "Together these used 8.9 vCPU-minutes."]}}